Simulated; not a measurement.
{"film": "amorphous In–Ga–Zn oxide (In:Ga:Zn = 2:3:1)", "defect": "one H in an oxygen vacancy", "method": "Plane-wave PAW DFT in VASP 6.6.1, with the potentials In_d, Ga_d_GW, Zn, O and H, at 450 eV, in a periodic amorphous cell of about 72 metal atoms, made self-consistent at the one k-point (¼, ¼, ¼). Each run begins with a rough one in PBEsol, which in a charged cell gives a BRMIX warning, as it starts from neutral atoms. Every run is a single point at a structure that r²SCAN relaxed in our DFT code, in a cell that a learned potential had quenched. A defect's structure is a minimum from a search about one site. It needn't be the lowest there, nor its charge the stable one. The cell has one defect for about 100 O, and a uniform background cancels any charge. Its O are matched to the perfect film's by the least movement, which also names any vacant site, and a distance from the defect is from the nearest of that site and its H. r²SCAN and LAK are meta-GGAs, and HSE06 is a screened hybrid. A quadrupole coupling, as NMR sees it, is C_Q = eQV_zz/h, where V_zz is the largest principal value in size of the electric field gradient at the nucleus, with the atoms at rest and no spin. η is that tensor's asymmetry, from 0 to 1, and near 1 the sign of C_Q means little. Q is 2.85783 for ²H, −25.58 for ¹⁷O, 772 for ¹¹⁵In, 107 for ⁷¹Ga and 122 for ⁶⁷Zn, in mb (Pyykkö, Mol. Phys. 116, 1328, 2018), the last good to 8%. The cores are frozen, so their polarisation is left out. The atoms described are any H, any hydroxyl's O, the nearest metal to any H on metal and, where electrons are trapped, the nearby metal or pair of metals whose spheres gain most s electrons in r²SCAN. Beside an H, those must also match the metals that hold the electrons in our DFT code. If that leaves no O or no metal, the most changed one is added, which is that within 4 Å whose 1s level the defect moves most, up or down. In, Ga and Zn count as bonded to O within 2.65, 2.35 and 2.5 Å, and to H within 2.45, 2.2 and 2.25, and H to O within 1.3.", "film's_making": "The film is modelled by 8 cubic, periodic and stoichiometric cells of 174 atoms, with no surface and no hydrogen of their own. A learned potential cooled each from a melt, at 10 K/ps from 1,900 to 700 K, at no pressure. r²SCAN relaxed the cells to zero pressure, though a cube keeps a shear stress of about 1 GPa, and aged them: it put a vacancy (neutral, and +2) or a proton at each O, or a hydride beside each metal atom, relaxed, undid that and relaxed again, and kept any form that was over 0.04 eV lower with no O–O or metal–metal bond. A wider search can still find lower ones. A sputtered or ALD film isn't made so, and its structure may differ.", "known_errors": "Against PySCF's r²SCAN with all electrons in 11 small molecules, the gradients at In, Ga and Zn were on average 10 to 12% too small with the usual potentials, and 2 to 4% with semicore ones, which free the next s and p shells. With either they were about 4% too small at O, and 3% too large at H. In four cells of amorphous InGaZnO₄, semicore potentials raised In's by 10%, Ga's by 9% and Zn's by 4%. No value here is corrected for that. In five defects' cells with the usual potentials, a cutoff of 600 eV or four k-points moved an element's in r²SCAN by under 1% on average. No larger cell was tried, and no second code has repeated a film.", "lab_check": "Against seven measured couplings of Zn, Ga and O in crystalline oxides and hydroxides, r²SCAN's median miss was 20%, which misses our bar of 15%, LAK's 20% and HSE06's 18%. r²SCAN's were 20 to 26% too small at three Ga, 43% at the one Zn, and up to 17% too large at three O. With semicore potentials, which we tried afterwards, its median miss was 18%. We found none at In or H, or in a film.", "series": "Quadrupole couplings: single H atoms in oxygen vacancies in amorphous In–Ga–Zn oxide (In:Ga:Zn = 2:3:1)", "cell": {"name": "cell 4, site 97", "atoms_with_no_defect": "In24 Ga36 Zn12 O102", "side_Å": 13.04, "film's_density_g/cm³": 5.81}, "charge": "+1", "hydrogen_is": "H on metal", "metals_about_the_vacant_site_in_the_perfect_film": "In3Ga", "atoms_within_4_Å_of_the_defect_or_described_below,_by_their_numbers_in_this_cell,_xyz_in_Å": "the vacant site: 0.34 -0.09 0.41; H 173: 0.00 0.00 0.00; In 8: 0.16 1.36 -1.33; In 22: -1.69 -1.14 -0.25; O 154: -0.53 0.61 2.51; Ga 43: 1.33 0.43 2.54; O 80: 2.29 -0.88 1.66; In 1: 1.91 -1.92 -0.04; O 112: 1.90 -0.59 -1.59; O 156: -1.37 0.06 -2.19; O 119: -0.01 -2.67 0.18; O 165: -0.26 2.60 0.50; Ga 39: -1.58 1.70 1.34; O 77: -2.58 0.73 0.12; O 115: 2.03 2.24 -1.23; O 132: -2.16 -1.63 1.84; O 120: 2.10 2.03 2.21; Ga 45: -1.77 -0.55 3.32; O 169: -1.78 -2.70 -1.79; O 92: -1.38 2.90 -2.06; In 5: -3.02 1.36 -2.10; Zn 60: -0.06 -3.57 -1.66; In 4: 3.54 0.84 -1.73", "nuclei": [{"nucleus": "²H of atom 173", "is": "an H on metal", "neighbours_(and_how_many_O_each_metal_has)": "In at 1.91 Å (6 O), In at 2.06 Å (6 O); nearest O at 2.55 and 2.59 Å", "C_Q_MHz": {"r²SCAN": 0.031, "LAK": 0.032, "HSE06": 0.032}, "η": {"r²SCAN": 0.64, "LAK": 0.63, "HSE06": 0.65}}, {"nucleus": "¹⁷O of atom 80", "is": "the most changed O within 4 Å", "neighbours_(and_how_many_O_each_metal_has)": "Ga at 1.84 Å (4 O), In at 2.02 Å (4 O), In at 2.08 Å (5 O)", "from_the_defect_Å": 2.44, "in_the_perfect_film": "Ga at 1.95 Å (5 O), In at 2.03 Å (5 O), In at 2.04 Å (5 O)", "moved_from_there_Å": 0.53, "in_the_perfect_film_in_r²SCAN": {"C_Q_MHz": 2.66, "η": 0.34}, "C_Q_MHz": {"r²SCAN": 5.03, "LAK": 4.57, "HSE06": 5.32}, "η": {"r²SCAN": 0.25, "LAK": 0.28, "HSE06": 0.22}}, {"nucleus": "¹¹⁵In of atom 8", "is": "the nearest metal to an H on metal", "neighbours": "O at 2.07, 2.19, 2.24, 2.29, 2.48 and 2.63 Å; H at 1.91 Å; nearest metal Ga at 3.20 Å", "from_the_defect_Å": 1.91, "in_the_perfect_film": "O at 2.04, 2.13, 2.18, 2.20, 2.33 and 2.63 Å; nearest metal Ga at 3.21 Å", "moved_from_there_Å": 0.15, "in_the_perfect_film_in_r²SCAN": {"C_Q_MHz": -234, "η": 0.48}, "C_Q_MHz": {"r²SCAN": -208, "LAK": -208, "HSE06": -220}, "η": {"r²SCAN": 0.93, "LAK": 0.93, "HSE06": 0.91}}], "other_atoms_within_4_Å": {"columns": "the atom (and its neighbours), its distance from the defect in Å, C_Q in MHz in the perfect film in r²SCAN, the same here in r²SCAN, LAK and HSE06, and η here in r²SCAN", "rows": ["In 22 (6 O and 1 H, was 6 O) 2.06 -133 -180 -178 -189 0.77", "O 154 (Ga3, was Ga3Zn) 2.38 4.52 5.79 5.47 5.96 0.78", "Ga 43 (4 O, was 5 O) 2.40 -7.1 12.9 13.0 13.4 0.58", "In 1 (4 O, was 5 O) 2.45 -53 -76 -75 -82 1.00", "O 112 (In3Ga) 2.55 2.49 2.81 2.65 2.91 0.29", "O 156 (In4) 2.59 -3.40 -2.58 -2.40 -2.70 0.92", "O 119 (In3Zn) 2.61 -3.88 -3.26 -3.04 -3.50 0.36", "O 165 (InGa2) 2.66 5.48 5.44 5.14 5.62 0.35", "Ga 39 (4 O) 2.68 -13.2 -16.9 -16.8 -17.5 0.49", "O 77 (In2GaZn) 2.69 3.53 3.55 3.34 3.68 0.72", "O 115 (In2Ga) 3.26 5.15 5.13 4.75 5.36 0.38", "O 132 (In2GaZn) 3.26 -4.68 -4.55 -4.42 -4.71 0.52", "O 120 (Ga2Zn) 3.29 5.77 5.62 5.24 5.79 0.54", "Ga 45 (4 O) 3.62 12.3 15.3 15.6 15.8 0.50", "O 169 (In3Zn) 3.70 -1.27 -1.37 -1.25 -1.49 0.21", "O 92 (In3Zn) 3.81 2.61 2.50 2.33 2.69 0.65", "In 5 (6 O) 3.92 -214 -239 -238 -250 0.73", "Zn 60 (4 O) 3.94 20.2 22.0 22.2 22.4 0.50", "In 4 (5 O) 3.96 211 189 186 200 0.66"]}, "run_times": ["r²SCAN ground state, with core levels and field gradients, in VASP, 2 runs (174 atoms): 409 to 665 s each on 16 vCPUs (AMD EPYC, Intel Xeon).", "LAK ground state, with core levels and field gradients, in VASP (174 atoms): 655 s on 16 vCPUs (AMD EPYC).", "HSE06 ground state, with core levels and field gradients, in VASP (174 atoms): 3,244 s on 16 vCPUs (AMD EPYC)."]}